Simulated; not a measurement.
{"formula": "GdAlO3", "space_group": "R-3c", "property": "band gap", "method": {"name": "HSE06, without phonons or spin–orbit coupling", "program": "dft"}, "notes": ["HSE06 with spin–orbit coupling isn't set up here for magnets.", "The remaining notes are on the crystal's structure and ground state.", "r²SCAN can choose the wrong magnetic order, or give one to a crystal that really has none."], "structure": {"cell": {"a": 5.29, "c": 12.74}, "sites": [["Gd", "6a", 0, 0, 0.25], ["Al", "6b", 0, 0, 0], ["O", "18e", 0.4347, 0, 0.25]], "relaxed_in": "r²SCAN", "starting_structure": "a calculated one from the Open Quantum Materials Database"}, "values": {"band_gap_eV": 6.57, "gap_type": "direct", "valence_top_at": "Γ", "conduction_bottom_at": "Γ", "least_direct_gap_eV": 6.57, "band_gap_with_spin_orbit_eV": null}, "measured": ["Measured on GdAlO3 (Pnma): optical gap 7.08 eV (host exciton energy)."], "ground_state": {"method": "r²SCAN", "program": "dft", "energy_above_hull_meV_per_atom": 10, "band_gap_eV": 4.53, "magnetic_order": "antiferromagnetic"}, "notes_on_the_results": {"notes": ["The remaining notes are on the crystal's structure and ground state.", "The crystal lies 10 meV per atom above another structure of this formula, a measured one (COD 2014561) in space group Pnma."], "on_the_method": {"known_error": "In our tests on 19 crystals other than halides to which it gave over 6 eV, HSE06 missed the measured gap, mostly an edge of absorption, by 0.65 eV on average, and was usually too narrow."}}, "run_times": {"this_property": ["HSE06 single point with band energies (10 atoms, 4×4×4 k-mesh, bands at 3 k-points, spin-polarised): 18 s on 16 vCPUs (AMD EPYC)."]}}